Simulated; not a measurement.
{"formula": "Ti2Pt2SnGe", "space_group": "Pm", "property": "refractive index and optical absorption", "method": {"name": "r²SCAN by independent particles, moved to HSE06's gap, without excitons, local fields, phonons or spin–orbit coupling", "program": "dft", "known_error": "In our tests on 54 crystals with direct gaps over 1.2 eV, it missed the refractive index measured below the gap by 3% on average, while Abbe numbers were about a quarter too high, and absorption near the edge was often only half the measured."}, "notes": ["If p, d or f levels of Pt form a band edge, spin–orbit coupling mixes them, which can brighten a weak or forbidden transition, though not one that parity forbids, and can shrink the spread between polarisations.", "The onsets share the error of HSE06's gap. In our tests on nine compounds of Pd, Pt or Ir without moments, none an oxide, fluoride or chloride, HSE06 missed the measured gap by 0.3 eV on average, either way.", "The remaining notes are on the crystal's structure and ground state.", "In an intermetallic compound, boride, carbide or silicide of a transition metal, the gap in r²SCAN can be too wide as well as too narrow.", "With spin–orbit coupling a gap in r²SCAN is usually too narrow, so it needn't be nearer the real one than the gap without."], "caution": "Some of these results are doubtful; see the notes after them.", "structure": {"cell": {"a": 10.514, "b": 4.29, "c": 10.526, "beta": 109.48}, "sites": [["Ti", "1a", 0, 0, 0], ["Ti", "1a", 0.2435, 0, 0.7521], ["Ti", "1a", 0.4926, 0, 0.4881], ["Ti", "1a", 0.7494, 0, 0.2471], ["Ti", "1b", 0.1206, 0.5, 0.3655], ["Ti", "1b", 0.3693, 0.5, 0.1218], ["Ti", "1b", 0.6267, 0.5, 0.8766], ["Ti", "1b", 0.8681, 0.5, 0.6213], ["Pt", "1a", 0.2421, 0, 0.9986], ["Pt", "1a", 0.4968, 0, 0.7473], ["Pt", "1a", 0.738, 0, 0.4892], ["Pt", "1a", 0.9986, 0, 0.2421], ["Pt", "1b", 0.1192, 0.5, 0.6302], ["Pt", "1b", 0.3688, 0.5, 0.3628], ["Pt", "1b", 0.6299, 0.5, 0.129], ["Pt", "1b", 0.8788, 0.5, 0.8791], ["Sn", "1a", 0.4973, 0, 0.9994], ["Sn", "1a", 0.7478, 0, 0.7465], ["Sn", "1a", 0.9956, 0, 0.496], ["Sn", "1b", 0.3692, 0.5, 0.6192], ["Ge", "1a", 0.2459, 0, 0.2451], ["Ge", "1b", 0.1215, 0.5, 0.8749], ["Ge", "1b", 0.6198, 0.5, 0.3696], ["Ge", "1b", 0.8741, 0.5, 0.1229]], "relaxed_in": "r²SCAN", "starting_structure": "a calculated one from the Open Quantum Materials Database"}, "values": {"refractive_index_at_long_wavelengths": 4.06, "electronic_permittivity": 16.5, "refractive_index_at_589_nm": 5.72, "refractive_index_at_589_nm_by_polarisation": {"along b": 5.67, "at 22° from a": 5.71, "at 41° from c": 5.76}, "birefringence_at_long_wavelengths": 0.006, "birefringence_at_589_nm": 0.089, "abbe_number": null, "onset_of_direct_absorption_at_1_per_μm_eV": 1.92, "onset_above_band_gap_eV": 0.5, "onset_of_direct_absorption_at_10_per_μm_eV": 2.25, "direct_absorption_at_589_nm_per_μm": 3.3, "efficiency_of_an_ideal_solar_cell_0.5_μm_thick_by_direct_absorption_percent": 18.3}, "ground_state": {"method": "r²SCAN", "program": "dft", "energy_above_hull_meV_per_atom": 16, "magnetic_order": "none"}, "notes_on_the_results": {"notes": ["Every transition is moved up by 0.41 eV, which makes the least direct gap 1.42 eV, as in HSE06. That is also its band gap, to within 0.02 eV.", "The transition across r²SCAN's least direct gap, at Γ, is forbidden or nearly so: its Kane energy 2|p|²/m is under 0.01 eV. The first transition at that point whose mean Kane energy is 1 eV or more lies 0.94 eV higher.", "Direct absorption that is under 1 per μm, but can still matter in a thick piece, begins at the least direct gap of 1.42 eV.", "Some polarisation reaches 1 per μm at 1.84 eV, and at 2.00 eV all of them do, a spread of 0.15 eV. The first polarisation lies at 25° from c and the last nearly perpendicular to the bc plane, 75° apart.", "Up to 8 eV, the mean ε₂, smoothed by 0.1 eV, has peaks of 47 at 2.6 eV, 18 at 4.6 eV and 16 at 5.6 eV.", "Light of 589 nm lies above the direct gap, so the index there is the real part of a complex one, which we haven't tested and which can change fast with the wavelength. The mean index rises by 1.8299 from 656 to 486 nm, for an Abbe number of 2.6, which doesn't count, since the crystal absorbs at or near those wavelengths.", "Sunlight (AM1.5G) offers 32.3 mA/cm² above the band gap of 1.41 eV, of which a film 500 nm thick on a mirror, with no reflection at its front, absorbs 18.1. With only the radiative loss of a perfect absorber with that gap, a film's efficiency would be 18.3%.", "Spin–orbit coupling, which is left out, narrows the least direct gap by 0.07 eV, and may move the onsets by as much.", "The remaining notes are on the crystal's structure and ground state.", "The ground state's band edges weren't searched for again with spin–orbit coupling, so its gap with that may be too wide."]}, "run_times": {"this_property": ["HSE06 single point with band energies (24 atoms, 48 k-points, bands at 4 k-points): 1.8 min on 32 vCPUs (AMD EPYC).", "r²SCAN single point with independent-particle optics (24 atoms, 40 k-points, 20-point k-mesh for the optics, 344 bands, k·p interpolation between the k-points): 5.3 min on 4 vCPUs (AMD EPYC).", "r²SCAN single point with independent-particle optics (24 atoms, 40 k-points, 1 k-point for the optics, 113 empty bands): 2.4 min on 4 vCPUs (AMD EPYC).", "Together these used 88 vCPU-minutes."]}}